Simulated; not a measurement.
{"formula": "Y4NiIr2", "space_group": "R-3m", "property": "electric field gradients and quadrupole couplings", "method": {"name": "r²SCAN", "program": "our DFT code", "known_error": "These runs use's own PAW data, which differ from the ground state's."}, "notes": ["The gradients are for atoms at rest. Vzz is the tensor's principal value of largest size. A coupling is the size of eQVzz/h, for the isotope's tabulated quadrupole moment Q (Stone, IAEA, INDC(NDS)-0833, 2021). A site's number counts its element's sites in the structure's order.", "Spin–orbit coupling is left out, which can move the gradients at and beside Ir. In our tests it moved some heavy elements' by next to nothing, and Bi's in Bi₂Se₃ by over half."], "caution": "Some of these results are doubtful; see the notes after them.", "structure": {"cell": {"a": 4.789, "c": 23.509}, "sites": [["Y", "6c", 0, 0, 0.1255], ["Y", "6c", 0, 0, 0.3761], ["Ni", "3a", 0, 0, 0], ["Ir", "6c", 0, 0, 0.2511]], "relaxed_in": "r²SCAN", "starting_structure": "a calculated one from the Alexandria database"}, "values": {"sites": {"Y1": {"Vzz_1e21_V_per_m2": -3.64, "asymmetry": 0.0}, "Y2": {"Vzz_1e21_V_per_m2": 3.43, "asymmetry": 0.0}, "Ni": {"Vzz_1e21_V_per_m2": -0.14, "asymmetry": 0.0, "isotope": "61Ni", "quadrupole_coupling_size_MHz": 0.55, "highest_NQR_line_MHz": 0.275}, "Ir": {"Vzz_1e21_V_per_m2": -1.71, "asymmetry": 0.0, "Vzz_axis": "along c (towards a neighbouring Y)", "isotope": "191Ir", "quadrupole_coupling_size_MHz": 33.8, "highest_NQR_line_MHz": 16.9}}}, "ground_state": {"method": "r²SCAN", "program": "our DFT code", "energy_above_hull_meV_per_atom": 12, "magnetic_order": "none"}, "notes_on_the_results": {"notes": ["By Löwdin's projections in our DFT code, Ir's d orbitals hold 8.18 electrons, and dxy + dx²−y² − (dxz + dyz)/2 − dz² is +0.01, with z along the axis of Vzz. These counts move charge from anions to cations, so they compare only between sites with like neighbours, and to about 0.03 electron. A positive imbalance makes Vzz more positive, but uneven p orbitals, which aren't counted, often outweigh it.", "The gradient at Ir is less sure than the known error says.", "The gradient at Ni is less sure than the known error says. In our repeats of gradients over 0.3 × 10²¹ V/m² that passed our other checks, our DFT code's and VASP's sizes differed by over a quarter at 17 of 48 sites of Ni, against 4% of the sites of most other elements.", "At Y1, Y2 and Ni, a coarser mesh of k-points may change the gradient by up to a quarter, or by 0.04 × 10²¹ V/m² where it is small."]}, "run_times": {"this_property": ["Our DFT code, r²SCAN single point with electric field gradients (7 atoms, 2,916 k-points): 1.7 min on 4 vCPUs (Intel Xeon).", "Our DFT code, r²SCAN single point with electric field gradients on a coarser k-mesh as a check (7 atoms, 1,323 k-points): 31 s on 4 vCPUs (Intel Xeon).", "Our DFT code, r²SCAN single point (7 atoms, 784 k-points): 23 s on 4 vCPUs (AMD EPYC).", "Together these used 10 vCPU-minutes."]}}